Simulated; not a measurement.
{"formula": "CaWF6", "space_group": "R-3", "property": "phonon spectrum", "method": {"name": "harmonic phonons by finite displacements in r²SCAN+U", "program": "Our DFT code for the forces and phonopy 4.13 for the interpolation, with our own scripts for the force constants and sums", "known_error": "In our tests of r²SCAN, 11 of 136 crystals with a measured structure had an imaginary mode, and in 7 crystals whose lowest mode was at 20i to 73i cm⁻¹, VASP's lay within 9 cm⁻¹ of it."}, "notes": ["The force constants are from frozen waves at 4 distinct wavevectors, on a superlattice that is at least 11 Å across.", "The LO–TO splitting is from Born charges and ε∞ found by perturbation theory in our DFT code with PBEsol+U, on the crystal as relaxed in PBEsol+U, with a U of 6.2 eV on W, so the longitudinal modes and the highest frequency are less sure than the rest.", "The zone's boundary is listed only where a wave doubles the cell.", "The dispersion's lines are in the reciprocal axes of the conventional cell, and run from Γ up to the wave that doubles the primitive cell. A point with * is interpolated, which is least sure for the lowest branches, and can make a real mode imaginary. At ζ = 0 the longitudinal modes have their shift for that direction.", "A negative frequency is an imaginary one.", "Wavevectors q are in the reciprocal axes of the conventional cell.", "The values leave out spin–orbit coupling.", "The remaining notes are on the crystal's structure and ground state.", "The gap in r²SCAN+U may be too narrow, but a U on Mo or W can also open a gap in a crystal that is really a metal.", "The magnetic orders were compared without spin–orbit coupling, which is strong on W, and can change which is lowest.", "r²SCAN+U can choose the wrong magnetic order, or give one to a crystal that really has none."], "caution": "Some of these results are doubtful; see the notes after them.", "structure": {"cell": {"a": 5.508, "c": 15.131}, "sites": [["Ca", "3a", 0, 0, 0], ["W", "3b", 0, 0, 0.5], ["F", "18f", 0.0263, 0.4051, 0.2453]], "relaxed_in": "r²SCAN+U (U = 3 eV on W)", "starting_structure": "a calculated one from the Materials Project"}, "values": {"has_imaginary_modes": true, "most_imaginary_frequency_cm-1": -87, "most_imaginary_at": "q = (0, 0, 3/2)", "highest_frequency_cm-1": 644, "optical_frequencies_at_gamma_cm-1": [64, 64, 126, 126, 131, 131, 149, 177, 193, 193, 200, 223, 289, 289, 297, 369, 369, 499, 499, 513, 638], "frequencies_at_zone_boundary_cm-1": {"q = (0, 0, 3/2)": [-87, -87, 74, 74, 75, 75, 88, 94, 144, 144, 201, 211, 241, 241, 249, 253, 253, 314, 367, 367, 502, 502, 621, 644], "q = (1/2, 0, 1/2)": [-62, 49, 65, 75, 81, 83, 92, 99, 139, 165, 203, 211, 228, 250, 252, 260, 264, 284, 347, 386, 504, 513, 597, 640], "q = (0, 1/2, 1)": [-49, 31, 36, 54, 87, 114, 135, 136, 138, 156, 177, 182, 203, 212, 212, 299, 304, 326, 356, 483, 506, 510, 525, 633]}, "dispersion_cm-1": {"(ζ, 0, 0)": {"ζ = 0": [0, 0, 0, 64, 64, 126, 131, 131, 142, 149, 177, 193, 200, 201, 223, 289, 297, 318, 369, 369, 499, 513, 620, 638], "ζ = 3/8*": [-34, 35, 43, 70, 74, 90, 108, 122, 142, 159, 203, 206, 210, 222, 248, 265, 287, 297, 354, 388, 504, 516, 594, 639], "ζ = 3/4*": [-44, 20, 34, 63, 77, 84, 98, 127, 145, 149, 185, 203, 209, 244, 249, 257, 290, 307, 364, 387, 498, 513, 598, 640], "ζ = 9/8*": [-76, -8, 46, 54, 76, 88, 97, 116, 138, 147, 196, 209, 218, 219, 251, 263, 282, 314, 367, 378, 500, 505, 614, 642], "ζ = 3/2": [-49, 31, 36, 54, 87, 114, 135, 136, 138, 156, 177, 182, 203, 212, 212, 299, 304, 326, 356, 483, 506, 510, 525, 633]}, "(ζ, ζ, 0)": {"ζ = 0": [0, 0, 0, 64, 64, 126, 131, 131, 142, 149, 177, 193, 200, 201, 223, 289, 297, 318, 369, 369, 499, 513, 620, 638], "ζ = 1/6*": [-40, 23, 42, 59, 72, 104, 116, 134, 139, 154, 181, 206, 214, 221, 242, 273, 283, 304, 365, 374, 504, 515, 602, 639], "ζ = 1/4*": [-46, 49, 58, 70, 83, 93, 96, 137, 140, 160, 178, 207, 211, 237, 250, 260, 280, 304, 363, 385, 507, 517, 586, 638], "ζ = 1/3*": [-48, 49, 60, 73, 81, 95, 112, 136, 143, 159, 176, 202, 210, 222, 230, 277, 292, 310, 362, 410, 509, 520, 565, 636], "ζ = 5/12*": [-49, 41, 46, 56, 85, 111, 126, 136, 145, 154, 176, 196, 201, 211, 218, 294, 300, 320, 358, 449, 509, 521, 538, 634], "ζ = 1/2": [-49, 31, 36, 54, 87, 114, 135, 136, 138, 156, 177, 182, 203, 212, 212, 299, 304, 326, 356, 483, 506, 510, 525, 633]}, "(0, 0, ζ)": {"ζ = 0": [0, 0, 0, 64, 64, 126, 126, 131, 131, 149, 182, 193, 193, 223, 223, 289, 289, 320, 369, 369, 499, 499, 637, 638], "ζ = 3/8*": [10, 10, 24, 58, 58, 114, 114, 133, 133, 141, 188, 201, 201, 222, 226, 285, 285, 319, 368, 368, 499, 499, 632, 641], "ζ = 3/4*": [-39, -39, 47, 48, 48, 97, 97, 126, 137, 137, 196, 216, 216, 218, 234, 276, 276, 317, 368, 368, 501, 501, 627, 643], "ζ = 9/8*": [-76, -76, 60, 60, 70, 86, 86, 110, 142, 142, 200, 213, 230, 230, 245, 263, 263, 315, 367, 367, 502, 502, 623, 643], "ζ = 3/2": [-87, -87, 74, 74, 75, 75, 88, 94, 144, 144, 201, 211, 241, 241, 249, 253, 253, 314, 367, 367, 502, 502, 621, 644]}}, "density_of_states": {"bin_width_cm-1": 40, "percent_of_modes": [3, 11, 10, 11, 7, 13, 6, 9, 2, 5, 2, 0, 8, 1, 3, 5, 1], "percent_imaginary": 4.6}, "mean_frequency_cm-1": null, "zero_point_energy_meV_per_atom": null, "vibrational_entropy_J_per_K_mol_atoms": null, "isochoric_heat_capacity_J_per_K_mol_atoms": null}, "ground_state": {"method": "r²SCAN+U", "program": "our DFT code", "energy_above_hull_meV_per_atom": 0, "magnetic_order": "ferromagnetic", "kind_of_order_is_decided_in_this_method": false}, "notes_on_the_results": {"notes": ["There are imaginary modes at 3 of the 4 wavevectors that were calculated. The lowest calculated mode is 87i cm⁻¹ at q = (0, 0, 3/2). It has 90% of its kinetic energy on F and 10% on Ca. F moves furthest. So the crystal would distort at 0 K, unless zero-point motion prevents it. Heat can make such a structure stable, which harmonic phonons can't show.", "The optical frequencies at Γ are without the shift of the longitudinal modes, which takes none above the highest.", "The sums over the modes don't count as values, since they need every mode to be real. With every imaginary mode, which is 4.6% of all, taken as a real one of the same size, the sums over the zone give a mean frequency of 243 cm⁻¹, a zero-point energy of 45.2 meV per atom, and at 298 K an entropy of 30.4 and a heat capacity of 21.5 J/(K·mol of atoms). The lowest gap in the spectrum runs from 326 to 347 cm⁻¹.", "The forces are those of its calculated ferromagnetic order at 0 K.", "The remaining notes are on the crystal's structure and ground state.", "The magnetic order is undecided, since the lowest states are too close to rank with confidence.", "The gap depends on the order: in r²SCAN+U and on the same k-points, another state, with opposed spins and no net moment, has a gap that is 0.13 eV wider."]}, "run_times": {"this_property": ["Our DFT code, r²SCAN+U single point (8 atoms, 200 k-points, spin-polarised): 15 s on 4 vCPUs (AMD EPYC).", "Our DFT code, r²SCAN+U single point, 42 runs (spin-polarised): from 15 s (8 atoms, 200 k-points) to 45 s (16 atoms, 100 k-points) on 16 vCPUs (AMD EPYC), summing to 21 min.", "Our DFT code, PBEsol+U single point, 5 runs (8 atoms, spin-polarised): from 5 s (4×4×4 k-mesh) to 14 s (320 k-points) on 4 vCPUs (AMD EPYC), summing to 34 s.", "Our DFT code, PBEsol+U search for the lowest filling of the orbitals, 2 runs (8 atoms, spin-polarised, light settings): 3 s (16 k-points) and 9 s (25 k-points) on 4 vCPUs (AMD EPYC).", "Our DFT code, PBEsol+U relaxation, 2 runs (8 atoms, 4×4×4 k-mesh, spin-polarised): 10 s (2 steps) and 20 s (11 steps) on 4 vCPUs (AMD EPYC).", "Our DFT code, PBEsol+U single point with band energies, 2 runs (8 atoms, 320 k-points, spin-polarised): 15 s (bands at 40 k-points) and 19 s (bands at 80 k-points) on 4 vCPUs (AMD EPYC).", "Our DFT code, PBEsol+U DFPT permittivity and Born charges with their ground state (8 atoms, 4×4×4 k-mesh, further k-points of its own for the field's response, spin-polarised): 25 s on 16 vCPUs (AMD EPYC).", "phonopy, phonon spectrum and thermal properties from given force constants (8 atoms): 3 s on 4 vCPUs (AMD EPYC).", "phonopy, phonon density of states from given force constants (8 atoms): 2 s on 4 vCPUs (AMD EPYC).", "phonopy, phonon dispersion from given force constants (8 atoms): 1 s on 4 vCPUs (AMD EPYC).", "Together these used 5.9 vCPU-hours."]}}